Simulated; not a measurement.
{"step": "SiH3Br* → SiH3* + Br*", "face": "C54-TiSi₂(131)", "about": "Part of a network of reactions for the thermal atomic layer deposition of TiSi2 on itself. The slab was cut from the crystal at rev-vdW-DF2's lattice (a = 4.805, b = 8.267, c = 8.541 Å), and is 7.5 Å thick, with its lowest 50% of atoms held and Si and Ti outermost. In rev-vdW-DF2 its surface energy is 10% above that of the lowest face that was tried, (111), at chemical potentials midway between those of the film's equilibria with its two neighbouring solids. In rev-vdW-DF2's tests of this slab with Cl, CO and an adatom, a finer k-mesh than the energies' moved an energy of adsorption by up to 0.01 eV (0.8%), a wider cell (where the site was the same) by 0.008 eV (0.5%), and more held layers by 0.01 eV (0.7%), where the percentages are of those energies' mean size. By rev-vdW-DF2's static energies this ending would take up more Si even at the film's Si-poor limit, so a lone fragment here binds to a face that would probably be partly covered. The film is taken to be this form of the crystal, though it may grow in another, or be amorphous.", "method": "Plane-wave PAW DFT in our DFT code. rev-vdW-DF2 made the structures and vibrations, from starts that learned potentials proposed, and r²SCAN+rVV10, optB88-vdW and RPBE are single points on those structures. optB88-vdW is close kin to rev-vdW-DF2, so their agreement shows little, and RPBE has no dispersion, so it binds large fragments too weakly. A star marks what is adsorbed. Each fragment is alone in its cell on a clean face, where a film that grows is crowded and rough. Energies are electronic, with no zero-point energy unless they say so. The slab is Ti24Si48, with its lowest 36 atoms held, in a cell of 1.11 nm² by 25 Å, with a dipole correction. Its k-mesh is 2×2 shifted for structures and 3×3 shifted for energies, which are extrapolated from a Gaussian smearing of 0.2 eV. Each energy had a search for lower electronic states. rev-vdW-DF2's also tested for a magnet, and the other methods have spin only where it found one. Wavenumbers are with the slab held still, so by the reduced mass the stretch of a bond to one of its atoms is too low, by up to about half where that atom is much the lighter. Reactants and products are each at their lowest found, and apart, from runs that aren't among those timed here. For a metal complex that any cycle doses, a whole silane, H2, O2, O3 and N2O, that is only among the forms in which it lands from the gas. Free molecules and solids were relaxed in rev-vdW-DF2 too, in cells and meshes of their own, and each method has one cutoff for them and the slab. Atoms count as bonded within 1.22 times the sum of their covalent radii plus 0.1 Å, and hollows of different stacking aren't told apart.", "search": "The learned potential PET-MAD began 18 scans and 40 guesses with the bonds half made, and refined the lowest, which it also tried at 24 other places. Another learned potential climbed from 32 copies of the lowest tops. DFT tried 3 of the lowest paths, and a lower one may exist. Moves between sites and conformers are taken to be faster than the step. One calculator jumped between all these structures, which is the likely cause of any warning on its trajectory's energy.", "known_errors": ["Against 15 barriers of small molecules on Ru, Rh, Ir and NiAl, derived from measurements (three are those of functionals that match molecular beams, one of them RPBE), the mean absolute error was 0.41 eV (46% of the mean size) in rev-vdW-DF2, 0.50 (55%) in r²SCAN+rVV10, 0.35 (39%) in optB88-vdW and 0.16 (18%) in RPBE. On average rev-vdW-DF2 put the 7 from the gas 0.56 eV (77%) too low, the 5 splittings on the surface 0.29 eV (31%) too low and the 3 recombinations 0.28 eV (22%) too high. In rev-vdW-DF2, 29 differences between them of over 0.2 eV (0.87 on average) were 58% off, and 86% had the right sign. So rev-vdW-DF2 missed our pass mark (0.2 eV and 25%, with differences under 50% off and 85% right in sign). RPBE met it. Trends between faces are barely tested. No measured case had a halogen, a precursor or a large ligand, or was on Mo or a silicide.", "A random 162 steps were searched again on PET-MAD alone, about three times as hard and from another seed. In rev-vdW-DF2 its top was over 0.1 eV lower (about 14% of a typical barrier) in 24, and that much higher in 11. Only 10 of the lower ones were converged saddles that lead to the products, and those were at most 0.5 eV lower.", "As a test of the program alone, VASP made r²SCAN+rVV10 single points on the same structures for 1099 steps of smaller fragments without spin. Its barriers differed from our DFT code's by a mean 0.004 eV (0.6% of their mean size), and by at most 0.03."], "outcome": "The top is a saddle that was converged on DFT's forces, with a negative curvature along its mode. DFT relaxations from its two sides gave the structures before and after it. Those could stop at 0.05 eV/Å, so either may be a shelf and no true minimum. The saddle's mode hardly changes the reacting Si–Br distance, so it's mainly another motion, such as a turn, a slide or an approach to the slab.", "top_above_the_reactants_eV": {"rev-vdW-DF2": 0.46, "r²SCAN+rVV10": 0.58, "optB88-vdW": 0.45, "RPBE": 0.51, "range": "0.13 eV, 26% of their mean size (0.13 eV without RPBE)"}, "top_above_the_free_molecule_eV": {"rev-vdW-DF2": -1.22, "r²SCAN+rVV10": -1.13, "optB88-vdW": -1.16, "RPBE": -0.25, "range": "0.97 eV, 103% of their mean size (0.09 eV without RPBE)", "signs": "agree"}, "reaction_energy_eV": {"rev-vdW-DF2": -1.11, "r²SCAN+rVV10": -1.26, "optB88-vdW": -1.11, "RPBE": -1.18, "range": "0.15 eV, 13% of their mean size (0.15 eV without RPBE)", "signs": "agree"}, "rates": {"about": "By transition-state theory, at kT/h over the highest in free energy of the top and the two sides, with no tunnelling, diffusion or count of equivalent paths. Where two fragments meet, a constant is per site, and is to be multiplied by both coverages. The adsorbate's atoms vibrate harmonically on a rigid slab, with imaginary modes and those under 50 cm⁻¹ raised to that, which understates the entropy of what is loosely bound.", "°C": [200, 300, 400], "forward": {"rev-vdW-DF2_zero_point_change_to_the_top_eV": -0.05, "rev-vdW-DF2_prefactor_over_the_top_at_300_°C_per_s": "3.4e+12", "log10_rate_constant_per_s": {"rev-vdW-DF2": [8.1, 8.9, 9.5], "r²SCAN+rVV10": [6.8, 7.9, 8.6], "optB88-vdW": [8.2, 9.0, 9.5], "RPBE": [7.6, 8.5, 9.1], "range": [1.4, 1.1, 0.9], "range_without_RPBE": [1.4, 1.1, 0.9]}}, "backward": {"rev-vdW-DF2_zero_point_change_to_the_top_eV": -0.02, "rev-vdW-DF2_prefactor_over_the_top_at_300_°C_per_s": "7.7e+12", "log10_rate_constant_per_s": {"rev-vdW-DF2": [-3.7, -0.8, 1.3], "r²SCAN+rVV10": [-6.6, -3.1, -0.7], "optB88-vdW": [-3.6, -0.7, 1.3], "RPBE": [-5.0, -1.8, 0.4], "range": [3.0, 2.4, 2.0], "range_without_RPBE": [3.0, 2.4, 2.0]}}, "from_the_gas": {"about": "Of an ideal gas that is trapped at every collision, and then either leaves or takes this step, on 15 sites a nm².", "collisions_per_site_and_s_at_10_Pa": [7700.0, 7000.0, 6400.0], "log10_chance_per_collision": {"rev-vdW-DF2": [0.0, 0.0, 0.0], "r²SCAN+rVV10": [0.0, 0.0, 0.0], "optB88-vdW": [0.0, 0.0, 0.0], "RPBE": [-1.1, -1.5, -1.8], "range": [1.1, 1.5, 1.8], "range_without_RPBE": [0.0, 0.0, 0.0]}}}, "in_rev-vdW-DF2": {"apart": {"SiH3Br*": "Si to 2 Ti; H to 1 Ti; Br to 1 Ti", "Br*": "Br to 1 Ti", "SiH3*": "Si to 3 Si and 2 Ti; H to 1 Ti (×2)"}, "along_the_path": {"before": {"eV_against_the_top_on_the_structures_mesh": -0.47, "parting_Si1–Br5_Å": 2.7, "bonded": "Si to 2 Ti; H to 1 Ti; Br to 1 Ti"}, "top": {"eV_against_the_top_on_the_structures_mesh": 0.0, "parting_Si1–Br5_Å": 3.15, "bonded": "Si to 1 Si and 2 Ti; H to 1 Ti; Br to 1 Ti"}, "after": {"eV_against_the_top_on_the_structures_mesh": -0.96, "parting_Si1–Br5_Å": 3.43, "bonded": "Si to 1 Si and 1 Ti; H to 1 Ti; Br to 1 Ti"}}, "at_the_top": {"bonds_to_the_slab_Å": {"Si1–Ti(s)": [2.65, 2.87], "Si1–Si(s)": [2.67], "H3–Ti(s)": [1.97], "Br5–Ti(s)": [2.49]}, "own_bonds_Å": {"Si1–H2": 1.5, "Si1–H3": 1.6, "Si1–H4": 1.58}, "bader_charge_e": -0.96, "bader_charges_e": {"Si1": 1.48, "H2": -0.61, "H3": -0.64, "H4": -0.65, "Br5": -0.54}, "work_function_eV": {"clean": 4.38, "with_it": 4.88}, "d_band_centre_of_the_bonded_atoms_when_clean_eV": 1.09, "largest_move_of_a_slab_atom_Å": 0.19, "wavenumbers_cm-1": "22 43 63 146 181 238 371 469 563 632 925 1125 1536 1626 2081", "structure_Å": "Si1 0.00 0.00 1.73; H2 0.31 0.07 3.20; H3 0.89 -1.29 1.38; H4 -1.42 -0.68 1.75; Br5 1.18 2.87 2.34; Si(s) -0.90 0.00 -0.78; Ti(s) 1.53 -1.02 -0.47; Ti(s) 0.66 1.96 0.08"}}, "doubts": ["Some of these results are doubtful; see the notes after them."], "notes_on_the_results": {"doubts": ["On a rigid slab the saddle has no imaginary mode, so its lowest one is left out of the rates.", "On PET-MAD the molecule broke as it landed in 16 of 40 tries, so it probably also has a faster way to split than this one."]}, "run_times": ["a search for a fragment's poses with the learned potential PET-MAD (77 atoms): 236 s on 16 vCPUs (AMD EPYC).", "a search for a step's saddles with the learned potential PET-MAD (77 atoms): 1,178 s on 16 vCPUs (Intel Xeon).", "rev-vdW-DF2 search for a saddle and its ends in our DFT code, with the learned potential PET-MAD choosing the steps, 2 runs (77 atoms): 442 to 554 s each on 16 vCPUs (AMD EPYC).", "rev-vdW-DF2 relaxation of a slab in our DFT code (72 atoms): 31 s on 16 vCPUs (AMD EPYC).", "rev-vdW-DF2 single point on a slab in our DFT code, with a search for lower electronic states, 3 runs (72 to 77 atoms): 14 to 344 s each on 16 vCPUs (AMD EPYC).", "r²SCAN+rVV10 single point on a slab in our DFT code, with a search for lower electronic states, 2 runs (72 to 77 atoms): 104 to 126 s each on 16 vCPUs (AMD EPYC).", "optB88-vdW single point on a slab in our DFT code, with a search for lower electronic states, 2 runs (72 to 77 atoms): 31 to 40 s each on 16 vCPUs (AMD EPYC).", "RPBE single point on a slab in our DFT code, with a search for lower electronic states, 2 runs (72 to 77 atoms): 34 to 40 s each on 16 vCPUs (Intel Xeon).", "searches for saddles and their ends with a learned potential, and not DFT (77 atoms): 20 s on one shared H100.", "rev-vdW-DF2 force constants of an adsorbate by finite differences in our DFT code (77 atoms): 981 s on 16 vCPUs (Intel Xeon)."]}